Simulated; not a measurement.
{"formula": "GaBO3", "space_group": "R-3c", "property": "relaxed structure and ground state", "method": {"name": "PBE+D3", "program": "dft", "in_general": "The crystal is relaxed with density functional theory in a plane-wave PAW code, using PBE+D3, with spin. That is PBE, a GGA functional, with the D3(BJ) correction for dispersion forces. DFT starts from a learned potential's guess (PET-MAD or PET-OMat) where that lies near the starting structure, and from the starting structure too where the guess goes far. A few collinear magnetic orders are tried wherever a moment survives, and the relaxation keeps the starting symmetry unless such an order lowers it. All this is at 0 K, for perfectly ordered crystals, without zero-point energy, spin–orbit coupling or a Hubbard U."}, "values": {"volume_Å3_per_atom": 8.78, "density_g_per_cm3": 4.86, "formation_energy_eV_per_atom": -2.16, "band_gap_eV": 3.98, "least_direct_gap_eV": 3.98, "magnetic_order": "none"}, "structure": {"cell": {"a": 4.612, "c": 14.304}, "sites": [["Ga", "6b", 0, 0, 0], ["B", "6a", 0, 0, 0.25], ["O", "18e", 0.2998, 0, 0.25]], "relaxed_in": "PBE+D3", "starting_structure": "a measured one from the Crystallography Open Database", "before_relaxation": {"space_group": "R-3c", "cell": {"a": 4.566, "c": 14.176}, "sites": [["Ga", "6b", 0, 0, 0], ["B", "6a", 0, 0, 0.25], ["O", "18e", 0.302, 0, 0.25]]}}, "measured": ["Measured at 100 K: a = 4.566 Å and c = 14.176 Å (Wang et al., Crystals, 2015; COD 1520321). The relaxed volume is 3.0% larger. In the measured cell, the relaxed fractional coordinates put every atom within 0.01 Å of its measured place."], "notes_on_the_results": {"notes": ["Relaxed GaBO₃: space group R-3c, 10 atoms in the primitive cell, 8.78 Å³ per atom, 4.86 g/cm³", "Neighbours: Ga has 6 O at 2.01 Å [GaO₆ octahedron]. B has 3 O at 1.38 Å. O has 1 B at 1.38 Å and 2 Ga at 2.01 Å. The shortest Ga–Ga distance is 3.57 Å.", "Formation energy: −2.160 eV per atom, from α-Ga (space group Cmce), α-rhombohedral B (space group R-3m) and O₂ molecules.", "Magnetism: no moments survive from a start with parallel spins.", "Band gap (PBE+D3): 3.98 eV, direct, at Γ."]}, "run_times": {"this_calculation": ["PBE+D3 single point, 2 runs (10 atoms): 7 s (100 k-points, spin-polarised) and 10 s (448 k-points) on 4 vCPUs (Intel Xeon).", "PBE+D3 relaxation (10 atoms, 100 k-points, 7 steps): 7 s on 4 vCPUs (Intel Xeon).", "PBE+D3 single point with band energies, 2 runs (10 atoms, 100 k-points): 5 s (bands at 14 k-points) and 10 s (bands at 90 k-points) on 4 vCPUs (Intel Xeon).", "s-dftd3, D3 dispersion energies at several volumes (10 atoms): 1 s on 4 vCPUs (AMD EPYC).", "Together these used 2.7 vCPU-minutes."]}}